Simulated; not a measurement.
{"formula": "VPd2", "space_group": "Immm", "property": "phonon-limited electrical resistivity", "method": {"name": "An attempt at harmonic phonons and their coupling to each spin's electrons by linear response in PBEsol, without spin–orbit coupling", "program": "dft", "known_error": "It leaves out magnons and disorder of the spins, and in our tests it gave 0.24 to 0.79 times the measured resistivities of seven magnets that are ordered at 300 K, and Fe's current a polarisation of 21%, against 77% measured in a film (arXiv:2412.20531)."}, "notes": ["It's in PBEsol since the DFT code's linear response in r²SCAN doesn't take magnets.", "The remaining notes are on the crystal's structure and ground state.", "r²SCAN can give a metal moments that are too large, or that the real one lacks, and can choose the wrong order.", "r²SCAN's large moments on V made several metals' volumes over 5% too large in our tests."], "caution": "The crystal's structure or ground state is in some doubt; see the notes after the results.", "structure": {"cell": {"a": 2.747, "b": 3.805, "c": 8.283}, "sites": [["V", "2a", 0, 0, 0], ["Pd", "4i", 0, 0, 0.3367]], "relaxed_in": "r²SCAN", "starting_structure": "a measured one from the Crystallography Open Database"}, "values": {"resistivity_300K_microohm_cm": null}, "ground_state": {"method": "r²SCAN", "program": "dft", "energy_above_hull_meV_per_atom": 0, "magnetic_order": "antiferromagnetic"}, "notes_on_the_results": {"notes": ["No value is given. PBEsol loses its moments, so the response would be of another state than the ground state's. Either state may be the real one.", "The remaining notes are on the crystal's structure and ground state.", "Learned potentials relaxed some other structures of this formula and put them higher, and DFT didn't calculate them, so one may still be lower.", "In its magnetic order, a distortion strains the crystal by up to 0.3%, which is averaged out in the structure that is given."]}, "run_times": {"this_property": ["PBEsol single point, 3 runs (6 atoms): from 6 s (5×5×5 k-mesh, spin-polarised) to 18 s (972 k-points, spin-polarised) on 4 vCPUs (AMD EPYC), summing to 37 s.", "PBEsol relaxation (6 atoms, 8×8×8 k-mesh, 7 steps): 10 s on 16 vCPUs (AMD EPYC).", "Together these used 5.1 vCPU-minutes."]}}